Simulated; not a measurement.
{"formula": "CuGa2Se3S", "space_group": "P1", "property": "relaxed structure and formation energy", "method": {"name": "r²SCAN", "program": "dft", "known_error": "On compounds other than oxides and halides in our tests, it missed measured formation enthalpies by 0.06 eV per atom and volumes by 1.6% on average. Its competing phases and elements may have used any of our builds. Put on one zero, their energies agreed within 0.13 meV per atom in nine of ten, but about one magnetic run in fifty ended in another state."}, "notes": ["A learned potential took the relaxation's first steps, and DFT finished it. No distortion of lower symmetry was looked for, except any that an order of spins or orbitals brings, so the crystal may be unstable against one.", "The hull is built from a list of measured and predicted phases of these elements, in the same method. Most of those were relaxed by a learned potential and then loosely by DFT, which in a few left the potential's cell as it was.", "In our tests the cohesive energies of 22 transition metals missed by 0.4 eV per atom on average, and a compound carries its elements' errors in proportion.", "The states at the Fermi level are averaged over about 0.1 eV.", "A label such as Ga1 counts that element's sites, in the structure's order.", "The formation energy is relative to fcc Cu, α-Ga, trigonal Se and orthorhombic S₈.", "Our list of phases has no other structure of this formula, so none was compared."], "caution": "Some of these results are doubtful; see the notes after them.", "values": {"formation_energy_eV_per_atom": -0.556, "energy_above_hull_meV_per_atom": 63, "cohesive_energy_eV_per_atom": 3.43, "band_gap_eV": 0.0, "states_at_fermi_level_per_eV_per_atom": 0.76, "unenhanced_sommerfeld_coefficient_mJ_per_K2_per_mol_of_atoms": 1.8, "density_g_per_cm3": 4.97, "volume_Å3_per_atom": 22.51, "magnetic_order": "ferromagnetic", "kind_of_order_is_decided_in_this_method": false, "net_moment_μB_per_formula_unit": 0.42, "dimensions_of_bonding": 3, "is_polar": true, "nearest_neighbours_Å": {"Cu–S": 2.26, "Ga–S": 2.29, "Cu–Se": 2.39}, "neighbours": {"Cu": "1 S at 2.26 Å and 3 Se at 2.39 Å [CuSSe₃ tetrahedron, angles 105 to 114°]", "Ga1 and Ga2": "1 S at 2.29 Å and 3 Se at 2.42 to 2.43 Å [GaSSe₃ tetrahedron, angles 106 to 115°]", "Se1, Se2 and Se3": "1 Cu at 2.39 Å and 2 Ga at 2.42 to 2.43 Å", "S": "1 Cu at 2.26 Å and 2 Ga at 2.29 Å"}, "shortest_distances_of_other_pairs_Å": {"Cu–Ga": 3.69, "Ga–Ga": 3.69}, "lowest_mixture_of_other_formulas": [{"formula": "Ga2Se3", "space_group": "Cc", "share_of_atoms": 0.357, "formation_energy_eV_per_atom": -0.704, "structure_is_from": "the Materials Project"}, {"formula": "CuGaS2", "space_group": "I-42d", "share_of_atoms": 0.286, "formation_energy_eV_per_atom": -0.712, "structure_is_from": "the Materials Project"}, {"formula": "CuGaSe2", "space_group": "I-42d", "share_of_atoms": 0.286, "formation_energy_eV_per_atom": -0.575, "structure_is_from": "the Materials Project"}, {"formula": "Se", "share_of_atoms": 0.071}], "energy_above_that_mixture_meV_per_atom": 63}, "structure": {"cell": {"a": 5.392, "b": 5.442, "c": 6.544, "alpha": 65.7, "beta": 66.46, "gamma": 89.59}, "sites": [["Cu", "1a", 0, 0, 0], ["Ga", "1a", 0.5161, 0.4889, 0.9956], ["Ga", "1a", 0.7598, 0.2405, 0.4863], ["Se", "1a", 0.1405, 0.6268, 0.2567], ["Se", "1a", 0.3732, 0.3842, 0.7294], ["Se", "1a", 0.9122, 0.8587, 0.7307], ["S", "1a", 0.6324, 0.1139, 0.2434]], "relaxed_in": "r²SCAN", "before_relaxation": {"source": "a calculated one from the Open Quantum Materials Database", "space_group": "P1", "cell": {"a": 5.465, "b": 5.488, "c": 6.583, "alpha": 65.71, "beta": 66.29, "gamma": 89.46}, "sites": [["Cu", "1a", 0, 0, 0], ["Ga", "1a", 0.5151, 0.4882, 0.9973], ["Ga", "1a", 0.7572, 0.2416, 0.4875], ["Se", "1a", 0.1384, 0.6271, 0.2609], ["Se", "1a", 0.3697, 0.388, 0.729], ["Se", "1a", 0.912, 0.8581, 0.7298], ["S", "1a", 0.6302, 0.1112, 0.2455]]}}, "notes_on_the_results": {"notes": ["Through its 3 Se and 1 S, Cu shares corners with 8 Ga. Through its 3 Se and 1 S, each Ga shares corners with 4 Cu and 4 Ga (Ga–S/Se–Ga 105 to 107°).", "The magnetic order is undecided, since the lowest states are too close to rank with confidence. DFT often gives a metal weak moments that the real one lacks, so this one's may not be real."]}, "run_times": {"relaxation_and_ground_state": ["The learned potential PET-MAD, first guess at the structure, which DFT may not use (7 atoms): 15 s on 4 vCPUs (AMD EPYC).", "r²SCAN single point, 6 runs (7 atoms): from 27 s (72 k-points, spin-polarised) to 38 s (288 k-points, light settings) on 4 vCPUs (AMD EPYC), summing to 3.0 min.", "r²SCAN single point, 10 runs: from 15 s (7 atoms, 240 k-points, spin-polarised, light settings) to 55 s (7 atoms, 648 k-points, spin-polarised) on 16 vCPUs (AMD EPYC), summing to 5.0 min.", "r²SCAN relaxation, 2 runs (7 atoms, 294 k-points, spin-polarised, 5 steps): 75 to 87 s each on 16 vCPUs (AMD EPYC).", "r²SCAN single point with band energies (7 atoms, 648 k-points, bands at 724 k-points, spin-polarised): 85 s on 16 vCPUs (AMD EPYC).", "Together these used 2.7 vCPU-hours."]}}